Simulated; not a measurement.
{"formula": "LaMgIr2Ga2", "space_group": "P-3m1", "property": "optical response and colour of a metal", "method": {"name": "r²SCAN", "program": "dft", "known_error": "In our tests on 21 metals, its reflectance near 633 nm missed the measured one by 4 percentage points in the median, but by 19 to 28 in copper, TiN and AuAl₂, and in an earlier test by 38 in VN."}, "notes": ["The spectrum is that of independent particles, without local fields or spin–orbit coupling. The free electrons' damping isn't calculated, but taken as 0.1 eV. The transitions between bands are smeared by 0.1 eV, and their lifetimes, which would smooth peaks and dips, are left out.", "A reflectance is a flat surface's at normal incidence, and the colour is that of its mirror reflection in daylight. They and ε are means over polarisations. The film is free-standing and has that mean ε, and the sunlight is AM1.5G. The sphere is far smaller than the wavelength, and a value for a range is a mean over photon energy. The dip is the lowest clear local minimum from 390 to 750 nm, and its place is only rough.", "r²SCAN misplaces the f levels of La, so the transitions from or to them are unreliable.", "The lowest plasmon is taken as the first energy at which ε₁ rises through zero with an ε₂ under 2, or under 5 if that zero is sharp. The strongest peak of energy loss can lie far higher. Over 8 eV ε₁ often grazes zero, so the plasmon can be many eV wide, and another zero could have counted. Its energy hasn't been tested against measurement."], "structure": {"cell": {"a": 4.344, "c": 6.997}, "sites": [["La", "1a", 0, 0, 0], ["Mg", "1b", 0, 0, 0.5], ["Ir", "2d", "1/3", "2/3", 0.3023], ["Ga", "2d", "1/3", "2/3", 0.6856]], "relaxed_in": "r²SCAN", "starting_structure": "a calculated one from the Alexandria database"}, "values": {"unscreened_plasma_energy_of_free_electrons_eV": 4.78, "least_unscreened_plasma_energy_over_polarisations_eV": 2.83, "polarisation_of_plasmon_and_onset": "across c", "lowest_plasmon_eV": 14.06, "interband_onset_eV": null, "reflectance_percent": {"450 nm": 57, "550 nm": 55, "633 nm": 55, "650 nm": 55}, "permittivity_at_633_nm": {"ε1": -0.54, "ε2": 20}, "dip_in_reflectance": {"wavelength_nm": 600, "reflectance_percent": 55}, "interband_ε2": {"0.5 eV": 52, "0.75 eV": 44, "1 eV": 36, "1.25 eV": 22, "1.5 eV": 20, "2 eV": 20, "3 eV": 11, "5 eV": 7.2}, "plasmonic_quality_−ε1/ε2_at_633_nm": 0.03, "colour_CIELAB": {"L*": 79, "a*": -1, "b*": -1, "C*": 2}, "sunlight_absorbed_by_an_opaque_piece_percent": 39, "daylight_through_a_10_nm_film_percent": 22, "width_of_hyperbolic_range_eV": 0.0, "absorption_of_a_small_sphere_in_water_um2_per_um3": {"400 to 700 nm": 17, "700 to 1350 nm": 5.4}, "mean_interband_ε2_from_800_to_2500_nm": 34}, "ground_state": {"method": "r²SCAN", "program": "dft", "energy_above_hull_meV_per_atom": 2, "magnetic_order": "none"}, "notes_on_the_results": {"notes": ["The free electrons' plasma energy is 4.78 eV (5.5 across c and 2.8 along c). The plasmon is given for light polarised across c, where the crystal conducts best. That polarisation's ε₁ first rises through zero at 6.92 eV, but with an ε₂ of 4.1 that is too damped to count as a plasmon. With such a loss a zero counts only if its width is under a fifth of its energy, and this one's width is 3.40 eV. The lowest zero that is sharp, or has little loss, is the plasmon at 14.06 eV.", "Up to 8 eV, the mean ε₂ of the transitions between bands has a local peak of 52 at 0.5 eV. For light polarised across c, the ε₂ of the transitions between bands is already over 1 at 0.3 eV, the lowest energy that is looked at, so no onset is given. A clear window, in which it stays under 1 just above the plasmon, is looked for only where the plasmon lies under 5 eV.", "At 633 nm, by axis, ε is −3.0 + 17i across c and 4.4 + 27i along c.", "The absorption of a small sphere of it in water has no strong, clear peak between 0.5 and 5 eV, but rises to 69 μm² per μm³ by 5 eV. The sphere's plasmon needs ε₁ near −3.5 and a small ε₂.", "From 0.37 eV to 2.28 eV, ε₁ is negative for one polarisation and positive for another, and that is the widest of several such stretches. But to count as hyperbolic it has to be larger in size than ε₂ in both, and no such range is 0.05 eV wide. Within that stretch it comes nearest at 1.64 eV, where ε is −8.9 + 17i across c and 12 + 22i along c."]}, "run_times": {"this_property": ["r²SCAN single point with independent-particle optics (6 atoms, 700 k-points, 98 bands, k·p interpolation between the k-points): 58 s on 4 vCPUs (AMD EPYC)."]}}